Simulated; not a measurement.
{"title": "Selective deposition: a molecule's loss from a full layer of SiMe₃(OMe) [methoxytrimethylsilane] on bare W(110), by heat", "notation": "A star marks what is bound to the surface. Where an atom or a bond is called the face's, it may be the layer's.", "scope": "Only a few sorts of loss were searched, and “the by-product” is whatever leaves the layer. The molecule's going back as it came isn't among them. What a scission leaves on the metal wasn't followed further. No other isomer of what leaves was searched.", "series": [{"series": "Selective deposition: a molecule's loss from a layer of SiMe₃(OMe) [methoxytrimethylsilane] on each surface, by heat", "what_changes": "the surface"}, {"series": "Selective deposition: a molecule's loss from a layer of each inhibitor on bare W(110), by heat", "what_changes": "the inhibitor"}], "method": {"slab": "The slab was cut from the bulk crystal, with 4 atomic layers. The lowest 2 are held at the bulk's places. Its pattern was then repeated in a wider cell. It carries a layer of SiC₄H₁₁O from SiMe₃(OMe), held by C–W and O–W bonds (SiMe₃(OMe) → SiC₄H₁₁O* + ½ H₂), with 4 in the cell, or 2.7 per nm². Learned potentials proposed that packing, and it's full by our own criterion. For each sort of loss up to three molecules were tried, from the half that the potential finds better held (or the nearest pairs, for a disulfide), and the easiest is given. A weaker one may go sooner, and the last ones later. For this record DFT relaxed all but the 42 held atoms of the slab's 152 (W₈₄Si₄C₁₆H₄₄O₄), in a periodic cell of 12.94 by 12.94 Å at 118° (1.48 nm²) that is 27.5 Å high.", "dft": "Plane-wave PAW DFT, with a cutoff of 540 eV (around which the plane waves fade out), a 2×2 mesh of k-points shifted from Γ by 0.5 and 0.5 of a step, Gaussian smearing of 0.2 eV and a dipole correction. Structures were converged on r²SCAN+rVV10's own forces, to 0.03 eV/Å unless a doubt says otherwise, by our optimiser, in which a learned potential only chooses the next point. Each energy is then a single point with a search for lower electronic states, magnetic ones included. The values in optB88-vdW, rev-vdW-DF2 and RPBE are such single points on r²SCAN+rVV10's structures, and not those methods' own minima or saddles. RPBE has no dispersion term, so can put a state that dispersion binds, as it does a large adsorbed molecule, far too high.", "search_for_reactions": "The sorts of reaction were chosen by rule, from the molecule's groups and the face's sites. Each was searched with the potential PET-MAD (PET-MAD-S 1.6, learned from r²SCAN without spin), with D3(BJ) added, from many conformers at a few sites of each kind, by climbing from half-made bonds and by driving them. DFT followed the likeliest paths of the likeliest sorts, going by their tops and by how firmly their products are held. A product is its own path's unless its outcome says otherwise, and a lower one may lie at another site. A saddle has a negative curvature in DFT, and was followed down on both sides. No barrier was searched for between the layer and a path's own start. A lower path, or another reaction altogether, may exist.", "warnings": "The optimiser's points go through the program's interface for dynamics, which can warn of a trajectory's energy whenever the search jumps to an unrelated structure. A real change of electronic state at a given structure shows against its single point, and is then listed as a doubt.", "states": "All of these are r²SCAN+rVV10's, unless a key names another method. An atom's number is its place in the cell, and a bonded neighbour is any atom within about 1.3 times the sum of the covalent radii, which at a saddle can be a mere contact. Energies count from the surface before the step, with any arriving gas far away. An imaginary wavenumber is from DFT's curvature along a direction that the optimiser's model gave, so its size is a lower limit. Atoms' moments are Hirshfeld's. The dipole is the whole cell's, and is positive where its positive end is on top. Lists of vibrations hold the other atoms still, and so can give a smaller imaginary one. Positions are those of the molecule and the atoms that hold it, with the vacuum along +z."}, "known_errors": ["This method's transition states missed our check against measurements: r²SCAN+rVV10 put 18 of 19, mostly of small molecules on silicon and metals, lower against the gas than experiments do, and was off by 0.38 eV on average (76% of their mean size, or 3.7 decades in a rate at 250 °C), and rev-vdW-DF2 by 0.30 eV (59%). A second check judged r²SCAN+rVV10's mean errors by pass marks that we fixed beforehand. Its measurements are mostly of small molecules, and its desorptions mostly of weakly bound ones, near 200 K. The 55 free-energy barriers to desorption from metals were 22% off, mostly too high, which passes, but is no better than guessing one value for all (rev-vdW-DF2 was 30% off, mostly too low, and misses). Without Au and Ag r²SCAN+rVV10's error is 32%, which would miss. The 31 on bare oxides and graphite were 18% off, which passes (rev-vdW-DF2 was 29% off, and misses). The 20 prefactors of desorption were 1.5 decades off, mostly too high, which only just passes, but is no better than guessing one value for all. The 16 free-energy barriers to a first reaction on metals were 26% off, mostly too low, which misses (rev-vdW-DF2 was 26% off, mostly too low, and misses). The 14 free-energy barriers to a layer's decomposition on metals were 51% off, mostly too high, which misses, and is no better than guessing one value for all (rev-vdW-DF2 was 50% off, and misses). The worst was four times too high, in a perfect layer that left its fragments no free site, and 3 more layers gave no value. The 10 chances that a precursor reacts at a collision were 4.2 decades off, too high in 8, which misses, and is no better than guessing one value for all (rev-vdW-DF2 was 4.0 decades off, too high in 8, and misses). About half of those references are our estimates from the dose that saturates a face, whereas the calculation is for its best site. The 12 chances that H₂ or CH₄ reacts at a collision with a metal were 1.6 decades off, too high in 12, which passes (rev-vdW-DF2 was 1.0 decades off, too high in 10, and passes). The 43 full layers' densities were 27% off, which misses. On metals the outcome was right for 42 of 43 molecules that react on heating, and 18 of 27 that leave whole, which misses. Another 5 of its slowest cases hadn't ended. No rate was checked for a precursor of Mo, Ru or Hf, on a native oxide, or for any precursor on a layer.", "Outside the rates, energies are electronic ones, extrapolated to no smearing, with no zero-point, thermal or entropy terms and no spin–orbit coupling. They hold for this slab and coverage, and the slab's size wasn't varied for this case.", "The layer is one small, perfect patch, and its neighbours' rearranging adds noise to every energy. A molecule beside a gap, a step or an earlier loss may go much sooner. One that has made further bonds to the face or to its neighbours, which this layer leaves out, may go much later.", "These are calculated steps on ideal slabs, and no forecast of whether or where a film grows, even where the methods agree. A rule that we built on such steps called 22 of 50 published cases of selective deposition rightly (44%), where always saying “no selectivity” gets 25."], "doubts": ["Some of these results are doubtful; see the notes after them."], "reactions": [{"sort": "O–C scission", "equation": "C₄H₁₁OSi* → CH₃* + C₃H₈OSi*", "reacting_bonds": {"where_the_path's_search_began": "with the C brought to a W atom bonded to ten W, for the first molecule that was tried", "bonds_to_break": ["O132–C131"], "pairs_that_the_search_drew_together": ["C131–W82"]}, "outcome": "One saddle was found on the path. DFT relaxed another start to a lower form of the product than the path's end, and that gives the reaction energy. This path wasn't joined to it.", "doubts": ["Some of these results are doubtful; see the notes after them."], "values": [{"quantity": "energy of the highest saddle, from the surface before it", "eV": {"r²SCAN+rVV10": 1.12, "optB88-vdW": 1.11, "rev-vdW-DF2": 1.06, "RPBE": 1.3}, "agreement": "The slab's 3 methods with dispersion agree on the sign, and span 0.06 eV, or 5% of r²SCAN+rVV10's value. RPBE, without dispersion, has the same sign as r²SCAN+rVV10."}, {"quantity": "reaction energy with all the products on the surface, from the surface before it", "eV": {"r²SCAN+rVV10": -1.74, "optB88-vdW": -1.31, "rev-vdW-DF2": -1.46, "RPBE": -1.0}, "agreement": "The slab's 3 methods with dispersion agree on the sign, and span 0.43 eV, or 25% of r²SCAN+rVV10's value. RPBE, without dispersion, has the same sign as r²SCAN+rVV10."}], "states": [{"state": "the path's start", "is": "a minimum", "energy_eV": 0.01, "lengths_Å": {"O132–C131": 1.43, "C131–W82": 3.74}}, {"state": "the saddle", "is": "a saddle", "energy_eV": 1.12, "lengths_Å": {"O132–C131": 1.95, "C131–W82": 3.33}, "imaginary_wavenumber_per_cm": 746, "bonded_neighbours_Å": {"W82": "10 W at 2.61 to 3.14", "C131": "H135 1.08, H134 1.08, H133 1.09", "O132": "Si119 1.71, W64 2.23, W65 2.35"}, "bader_charges_e": {"W82": -0.04, "C131": 0.04, "O132": -1.35}, "moments_muB": {"cell": 0.31, "W82": 0.01, "C131": 0.29, "O132": 0.02}, "work_function_eV": 2.8, "dipole_e_Å": 1.84, "other_bonds_since_the_reactants": "W65–O132 and W84–C86 formed"}, {"state": "the path's end", "is": "a minimum", "energy_eV": 0.24, "lengths_Å": {"O132–C131": 5.01, "C131–W82": 5.81}, "bonded_neighbours_Å": {"W82": "10 W at 2.61 to 3.14", "C131": "H133 1.08, H135 1.08, H134 1.08", "O132": "Si119 1.67, W65 2.15, W64 2.16"}, "bader_charges_e": {"W82": -0.03, "C131": -0.1, "O132": -1.5}, "moments_muB": {"cell": 1.0, "W82": 0.0, "C131": 0.79, "O132": 0.0}, "work_function_eV": 2.92, "dipole_e_Å": 1.74, "other_bonds_since_the_reactants": "W65–O132 formed"}, {"state": "the products together on the surface", "bonded_neighbours_Å": {"W82": "H135 2.10, C131 2.39, 10 W at 2.65 to 3.16", "C131": "H133 1.09, H134 1.11, H135 1.14, W81 2.26, W82 2.39, W64 2.46", "O132": "Si119 1.69, W64 2.17, W65 2.17, W69 2.37"}, "bader_charges_e": {"W82": 0.15, "C131": -0.59, "O132": -1.5}, "work_function_eV": 2.72, "dipole_e_Å": 1.9}], "vibrations_at_its_top": {"method": "r²SCAN+rVV10, harmonic, with imaginary wavenumbers written as negative", "moving_atoms": "CH4O", "zero_point_energy_less_the_reactants_eV": -0.12, "wavenumbers_per_cm": [3253, 3190, 3029, 2496, 1410, 1382, 1257, 965, 878, 694, 667, 581, 371, 320, 254, 210, 163, -738]}, "positions_Å": {"the saddle": "W64 2.23 3.79 12.65; W65 2.19 6.54 12.72; W82 -0.39 5.49 12.56; Si119 3.54 4.58 15.53; C131 0.68 4.89 15.66; O132 2.24 5.02 14.51; H133 0.00 5.52 15.08; H134 1.07 5.33 16.57; H135 0.48 3.83 15.66", "the products together on the surface": "W64 2.24 3.80 12.67; W65 2.23 6.61 12.66; W69 4.90 4.91 12.69; W81 -0.25 2.68 12.62; W82 -0.34 5.48 12.61; Si119 3.93 4.68 15.44; C131 0.43 4.00 14.33; O132 3.02 5.21 14.12; H133 1.37 3.94 14.88; H134 -0.22 3.23 14.81; H135 -0.01 5.00 14.63"}, "notes_on_the_results": {"doubts": ["By the saddle, W84–C86 formed too. The energies include that."]}}], "rates": {"about": "Rates are by transition-state theory, from each named method's energies on r²SCAN+rVV10's structures, with a value for each temperature. The spread is the range of the methods' logarithms. rev-vdW-DF2 and optB88-vdW are close kin, so their agreement shows little. Gases are ideal, with their translation, rigid rotation, symmetry number and spin. Calculated vibrations are r²SCAN+rVV10's harmonic ones, of the whole molecule and of the surface's light atoms that it engages. A small imaginary one counts as real, and any under 50 cm⁻¹ is raised to that. Estimated vibrations come from a rule of ours, which turns a gas's rigid motions into soft vibrations and is fitted to calculated ones, so their prefactors are only typical ones. On 919 calculated states, most of them outside that fit, it misses the free energy's thermal part by 12% on average (about 13-fold in a rate at 280 °C), and by far more with bulky ligands, so it's shifted to match a like calculated state where there is one. “At once” marks a constant over kT/h, about 10¹³ s⁻¹, where this theory fails and no spread is given. A reaction's rate is how fast an unreacted site is converted for good, if that were its only reaction. A product can fall back until its by-product leaves, or until a further step uses it up, which is assumed to take a second. Only the time that a site spends unreacted is counted, so a rate can exceed that step's. Tunnelling, other conformers and a weakly bound molecule's free gliding are left out, so the spread isn't the whole error. These are single steps on an ideal face, and not rates of growth.", "celsius": [150, 250, 350, 450], "reactions": [{"equation": "C₄H₁₁OSi* → CH₃* + C₃H₈OSi*", "vibrations": "calculated and estimated", "over_its_transition_state": {"log10_prefactor_per_second_at_250_C": 13.1, "arrhenius_activation_energy_eV_at_250_C": {"r²SCAN+rVV10": 1.04, "rev-vdW-DF2": 0.98, "optB88-vdW": 1.04}, "log10_rate_constant_per_second": {"r²SCAN+rVV10": [0.7, 3.0, 4.7, 5.8], "rev-vdW-DF2": [1.4, 3.6, 5.1, 6.2], "optB88-vdW": [0.7, 3.1, 4.7, 5.9], "spread": [0.7, 0.6, 0.4, 0.4]}}, "log10_reverse_rate_constant_per_second": {"r²SCAN+rVV10": [-21.0, -14.4, -10.0, -6.7], "rev-vdW-DF2": [-17.1, -11.3, -7.3, -4.4], "optB88-vdW": [-16.0, -10.3, -6.5, -3.7], "spread": [5.0, 4.1, 3.5, 3.0]}, "log10_rate_per_site_per_second": {"r²SCAN+rVV10": [0.7, 3.0, 4.7, 5.8], "rev-vdW-DF2": [1.4, 3.6, 5.1, 6.2], "optB88-vdW": [0.7, 3.1, 4.7, 5.9], "spread": [0.7, 0.6, 0.4, 0.4]}}]}, "notes_on_the_results": {"doubts": ["In C₄H₁₁OSi* → CH₃* + C₃H₈OSi* nothing was followed to the gas. Its products were reached by no joined path, and may still lie far above their lowest places. So the molecule may decompose nearly as fast as it crosses that top.", "Of the layer's molecules, 1 broke further as it was packed. Only the others were tried, and the best held of those where the better-held half has none."]}, "run_times": ["r²SCAN+rVV10 relaxation, with the learned potential PET-MAD choosing the steps (152 atoms): 181 s on 16 vCPUs (AMD EPYC).", "r²SCAN+rVV10 single point, with a search for lower electronic states, 4 runs (152 atoms): 1,256 to 2,134 s each on 16 vCPUs (AMD EPYC, Intel Xeon).", "search for the step's paths with the learned potential PET-MAD and D3(BJ) (152 atoms): 2,803 s on 32 vCPUs (AMD EPYC).", "r²SCAN+rVV10 search for saddles and their ends in the DFT code, with the learned potential PET-MAD choosing the steps (152 atoms): 4,845 s on 16 vCPUs (Intel Xeon).", "r²SCAN+rVV10 search for saddles and their ends in the DFT code, with the learned potential PET-MAD choosing the steps (152 atoms): 3,975 s on 32 vCPUs (AMD EPYC).", "r²SCAN+rVV10 single point, with a search for lower electronic states, 3 runs (152 atoms): 352 to 988 s each on 32 vCPUs (AMD EPYC, Intel Xeon).", "rev-vdW-DF2 single point, with a search for lower electronic states, 2 runs (152 atoms): 493 to 1,545 s each on 16 vCPUs (AMD EPYC, Intel Xeon).", "optB88-vdW single point, with a search for lower electronic states, 2 runs (152 atoms): 495 to 641 s each on 16 vCPUs (AMD EPYC).", "RPBE single point, with a search for lower electronic states, 2 runs (152 atoms): 534 to 1,381 s each on 16 vCPUs (AMD EPYC, Intel Xeon).", "rev-vdW-DF2 single points on 2 structures in the DFT code, with a search for lower electronic states (152 atoms): 1,473 s on 32 vCPUs (Intel Xeon).", "optB88-vdW single points on 2 structures in the DFT code, with a search for lower electronic states (152 atoms): 1,044 s on 32 vCPUs (Intel Xeon).", "RPBE single points on 2 structures in the DFT code, with a search for lower electronic states (152 atoms): 817 s on 32 vCPUs (AMD EPYC).", "r²SCAN+rVV10 force constants by finite differences in the DFT code (152 atoms): 6,360 s on 32 vCPUs (Intel Xeon).", "r²SCAN+rVV10 force constants by finite differences in the DFT code, 3 runs (152 atoms): 1,078 to 1,717 s each on 16 vCPUs (AMD EPYC, Intel Xeon)."]}